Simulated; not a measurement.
{"formula": "BaBe2MnF8", "space_group": "C2/m", "property": "magnetic ordering temperature, exchange couplings and magnons", "method": {"name": "r²SCAN+U (U = 1.7 eV on Mn) fit to collinear orders' energies, with a classical Monte Carlo", "program": "The DFT code and UppASD 6.0.2", "known_error": "On oxides and fluorides with a U it was mostly too low, and came within a quarter of the measured ordering temperature for 7 of 9 in our first test but only 1 of 11 in a second, where it gave 0.1 to 2 times the measured one, and it was far too high for a ferromagnetic iodide."}, "notes": ["These values belong to the calculated collinear order, which may well not be the real one, and another order would have others.", "The couplings are from the energies of collinear orders, with the relaxed crystal held. 10 runs were made, in cells of up to 24 atoms. The k-meshes have 30 to 45 points.", "The model leaves out anisotropy, which can hold a collinear order against a small gain.", "The Curie–Weiss temperature is much rougher than an ordering temperature, and can have the wrong sign where couplings compete.", "A coupling's neighbours are the number of such pairs that an atom of its first site has, on average.", "With the same couplings, quantum spins S would have mean-field and Curie–Weiss temperatures (S + 1)/S times as large as these classical ones.", "With a U the couplings and magnons may still be too strong. Classical spins order too low, which can hide that in the temperature.", "The remaining notes are on the crystal's structure and ground state.", "In our tests on five chlorides and bromides, the gap in r²SCAN with a U was up to 1.5 eV too narrow. We have tested no fluoride, whose gap may be several eV too narrow.", "r²SCAN+U can choose the wrong magnetic order, or give one to a crystal that really has none."], "caution": "Some of these results are doubtful; see the notes after them.", "structure": {"cell": {"a": 8.117, "b": 5.319, "c": 7.844, "beta": 94.68}, "sites": [["Ba", "2a", 0, 0, 0], ["Be", "4i", 0.3783, 0, 0.7206], ["Mn", "2c", 0, 0, 0.5], ["F", "4i", 0.2482, 0, 0.5709], ["F", "4i", 0.3139, 0, 0.9035], ["F", "8j", 0.0134, 0.2595, 0.2897]], "relaxed_in": "r²SCAN+U (U = 1.7 eV on Mn)", "starting_structure": "a calculated one from the Alexandria database"}, "values": {"curie_temperature_K": null, "mean_field_temperature_K": null, "curie_weiss_temperature_K": -0.083, "model_keeps_the_order": false, "magnon_bandwidth_meV": null, "mean_spins_with_what_they_induce_μB": {"Mn": 5.0}, "chief_couplings": [{"pair": "Mn–Mn", "distance_Å": 4.85, "neighbours": 4, "J_meV": 0.03}, {"pair": "Mn–Mn", "distance_Å": 5.32, "neighbours": 2, "J_meV": -0.06}, {"pair": "Mn–Mn", "distance_Å": 7.84, "neighbours": 2, "J_meV": 0.0}, {"pair": "Mn–Mn", "distance_Å": 8.94, "neighbours": 4, "J_meV": 0.0}]}, "ground_state": {"method": "r²SCAN+U", "program": "dft", "energy_above_hull_meV_per_atom": 36, "magnetic_order": "ferromagnetic", "kind_of_order_is_decided_in_this_method": false}, "notes_on_the_results": {"notes": ["They are fitted to E = −Σ J e·e over pairs of unit vectors, so a positive J favours parallel spins. There are 4 couplings, out to 8.9 Å, which take in those of longer bonds. The fit has no separate term for 2 bonds within that reach, the shortest at 8.12 Å, so their couplings are either missing or taken in by others. The fit misses the energies by 0.00 meV per spin, where those energies span 0.18 meV per spin. One of the orders lies 0.07 meV per spin below the calculated order.", "All of one atom's couplings add up to: Mn −0.02 meV.", "Cooled in UppASD, the model ends in a spiral or canted state, 0.08 meV per spin below this order. In that state the Mn–Mn pairs at 4.85 Å that are parallel in this order have a mean cosine of +0.20, and the Mn–Mn pairs at 5.32 Å that are parallel in this order have a mean cosine of −0.92.", "In a classical Monte Carlo (UppASD) the cooled state orders at 0.14 K, against 0.52 K in mean field. Since that state isn't the collinear order that was calculated, neither of its temperatures is given as a value. In one direction its order has next to no stiffness, since its layers or chains are hardly coupled or since couplings cancel, and a lone layer or chain of such spins never quite orders. So the Monte Carlo's figure is only an estimate: the temperature at which the order spreads across the finite sample that was simulated, or across one of its layers. Whether and where the real crystal orders would depend on its anisotropy and on quantum fluctuations, which are left out.", "The remaining notes are on the crystal's structure and ground state.", "The magnetic order is undecided, since the lowest states are too close to rank with confidence.", "The gap depends on the order: in r²SCAN+U and on the same k-points, another state, with opposed spins and no net moment, has a gap that is 0.12 eV wider."]}, "run_times": {"this_property": ["r²SCAN+U single point, 8 runs (24 atoms, spin-polarised): from 4 s to 16 s (both of those: 32 k-points) on 16 vCPUs, summing to 72 s.", "r²SCAN+U single point, 2 runs (24 atoms, 30 k-points, spin-polarised): 32 to 33 s each on 4 vCPUs (Intel Xeon).", "UppASD, classical Heisenberg Monte Carlo temperature scan with the model's ground state (1 spin and 6 couplings per cell, supercells of some thousands of spins): 28 s on 16 vCPUs (AMD EPYC).", "Together these used 31 vCPU-minutes."]}}